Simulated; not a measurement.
{"formula": "Al3RhS6", "space_group": "R-3", "property": "large polarons", "method": {"name": "r²SCAN, by Fröhlich's model and Feynman's solution of it, from the band masses, the Born charges and the vibrations at Γ", "program": "dft", "known_error": "In our tests on six simple semiconductors and halides, the electrons' coupling lay within 20% of the value that follows from measurements in five (listed by Devreese, arXiv:cond-mat/0004497) and was half of it in CuCl (whose measured phonon we took from memory), and holes, edges of d or f bands and compounds of Pb, Bi or Po weren't tested."}, "notes": ["Masses are in electron masses, at the polar phonons' energy from each band edge, and α is the Fröhlich coupling. The model leaves out short-range forces, which can trap a carrier whatever its α.", "Here k is in the reciprocal vectors of the cell that is given.", "The remaining notes are on the crystal's structure and ground state.", "The gap in r²SCAN is typically 20 to 30% too narrow, by our tests."], "caution": "Some of these results are doubtful; see the notes after them.", "values": {"electron_frohlich_coupling": 0.623, "electron_polaron_binding_meV": 29, "electron_polaron_mass_m_e": 0.86, "hole_frohlich_coupling": 1.11, "hole_polaron_binding_meV": 52, "hole_polaron_mass_m_e": 3.3, "mean_longitudinal_polar_phonon_meV": 46}, "structure": {"cell": {"a": 6.007, "c": 16.823}, "sites": [["Al", "3a", 0, 0, 0], ["Al", "6c", 0, 0, 0.3194], ["Rh", "3b", 0, 0, 0.5], ["S", "18f", 0.0122, 0.3204, 0.5883]], "relaxed_in": "r²SCAN", "starting_structure": "a calculated one from the Alexandria database"}, "ground_state": {"method": "r²SCAN", "program": "dft", "energy_above_hull_meV_per_atom": 81, "magnetic_order": "none"}, "notes_on_the_results": {"notes": ["ε∞ is 9.59 and ε₀ is 15.6, and 1/ε∞ − 1/ε₀, as a mean over directions, is 0.0413. The longitudinal polar modes that screen most lie between 27 and 54 meV.", "Electrons, at a point near k = (0.37, −0.23, 1.17): the conductivity mass is 0.77, and α uses ⟨√m⟩² = 0.77. Summed over the polar modes, α is 0.62, and with a mean phonon of 46 meV the length √(ħ/2mω) is 10.4 Å. The polaron is bound by 29.0 meV, and its mass is 0.86.", "Holes, at a point near k = (0.55, −0.46, 0.67): the conductivity mass is 2.6, and α uses ⟨√m⟩² = 2.4. Summed over the polar modes, α is 1.11, and with a mean phonon of 46 meV the length √(ħ/2mω) is 5.9 Å. The polaron is bound by 51.7 meV, and its mass is 3.3. With the band's anisotropy, the coupling adds to the polaron's mass, to first order, as α = 1.32 would in a round band. By direction and band, the masses run from about 1.2 to 7.6 or more, so one mass stands for them only roughly. So heavy a carrier, with so short a length, may really be a small polaron, which this model doesn't describe. Another valley at Γ, 0.10 eV further from the gap, is left out.", "Each band within 0.12 eV of an edge is calculated out to 0.4 Å⁻¹ from it, and interpolated smoothly between the calculated directions. The conductivity mass is from the carriers' mean squared speed in those bands, by Boltzmann's weights. Their kT is set to two fifths of the phonons' energy, so that a parabolic band's current would be carried at that energy.", "For the coupling and the range of masses, a band is taken as a parabola in each direction, which understates α and the polaron's mass where it flattens further out. Where it doesn't reach the phonons' energy, the parabola is fitted where it comes nearest to that, and is rough. In the coupling, a split-off band counts by its Boltzmann factor at 300 K, or is left out if it's over 0.04 eV away and flat in some direction. A polaron's mass is the conductivity mass times the factor that Feynman's whole solution gives for the ellipsoid that best fits its band.", "With so narrow a calculated gap, ε∞ and a light band's mass can be far off, and the polarons' values with them."]}, "run_times": {"this_property": ["r²SCAN DFPT Γ-point phonons, permittivity and Born charges with their ground state (10 atoms, 5×5×5 k-mesh, further k-points of its own for the field's response): 35 s on 16 vCPUs (Intel Xeon).", "r²SCAN single point with band energies, 2 runs (10 atoms, 4×4×4 k-mesh, bands at 393 k-points): 7 to 15 s each on 16 vCPUs (Intel Xeon).", "r²SCAN single point with band energies, 5 runs (10 atoms, 4×4×4 k-mesh): from 4 s to 6 s (both of those: bands at 3 k-points) on 4 vCPUs (Intel Xeon), summing to 25 s.", "Together these used 17 vCPU-minutes."]}}